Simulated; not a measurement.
{"formula": "LaCeCu2O2Se2", "space_group": "P4mm", "property": "refractive index and optical absorption", "method": {"name": "r²SCAN by independent particles, moved to HSE06's gap, without excitons, local fields, phonons or spin–orbit coupling", "program": "dft", "known_error": "We have no test on magnets, and in our tests on 54 other crystals with direct gaps over 1.2 eV, it missed the refractive index measured below the gap by 3% on average."}, "notes": ["Spin–orbit coupling, which is left out, splits a partly filled f shell, and may change the gap and this spectrum markedly.", "The onsets share the error of HSE06's gap. We have no test on such magnets, and in our tests on 44 magnetic insulators of 3d metals HSE06 missed the measured gap by 0.7 eV on average.", "The remaining notes are on the crystal's structure and ground state.", "r²SCAN leaves the 4f electron of trivalent Ce at the Fermi level, which can make an insulator a metal. A partly filled 4f shell has several states in r²SCAN, and a calculation can end in one that is up to 0.1 eV per atom above the lowest. r²SCAN binds monovalent Cu in oxides too weakly against divalent Cu and the metal, by about 0.1 eV for each Cu atom in our test against measurement. So it makes Cu₂O unstable against CuO and Cu, though the real one is stable.", "Beside the open 4f shell of trivalent Ce, Eu or Yb, the gap in r²SCAN usually opens at the 4f levels, and was 4 to 8 times too narrow in our tests on five oxides.", "r²SCAN can choose the wrong magnetic order, or give one to a crystal that really has none."], "caution": "Some of these results are doubtful; see the notes after them.", "values": {"refractive_index_at_long_wavelengths": 2.41, "electronic_permittivity": 5.81, "refractive_index_at_589_nm": 2.51, "refractive_index_at_589_nm_by_polarisation": {"across c": 2.54, "along c": 2.45}, "birefringence_at_long_wavelengths": 0.081, "birefringence_at_589_nm": 0.098, "abbe_number": null, "onset_of_direct_absorption_at_1_per_μm_eV": 2.97, "onset_above_band_gap_eV": 0.34, "onset_of_direct_absorption_at_10_per_μm_eV": 4.31, "direct_absorption_at_589_nm_per_μm": 0, "efficiency_of_an_ideal_solar_cell_0.5_μm_thick_by_direct_absorption_percent": 4.8}, "structure": {"cell": {"a": 4.037, "c": 8.797}, "sites": [["La", "1a", 0, 0, 0], ["Ce", "1b", 0.5, 0.5, 0.2796], ["Cu", "2c", 0.5, 0, 0.6383], ["O", "2c", 0.5, 0, 0.1425], ["Se", "1a", 0, 0, 0.471], ["Se", "1b", 0.5, 0.5, 0.808]], "relaxed_in": "r²SCAN", "starting_structure": "a calculated one from the Open Quantum Materials Database"}, "ground_state": {"method": "r²SCAN", "program": "dft", "energy_above_hull_meV_per_atom": 23, "magnetic_order": "ferromagnetic", "kind_of_order_is_decided_in_this_method": false}, "notes_on_the_results": {"notes": ["Every transition is moved up by 2.18 eV, which makes the least direct gap 2.63 eV, as in HSE06. That is also its band gap. The calculated cell, of 32 atoms, is nearly 4 copies of a smaller one, whose bands it folds together, so the least direct gap here may be an indirect gap of that smaller cell.", "The transition across r²SCAN's least direct gap is forbidden or nearly so: its Kane energy 2|p|²/m is under 0.01 eV. The first transition at that point whose mean Kane energy is 1 eV or more lies 1.52 eV higher.", "Direct absorption that is under 1 per μm, but can still matter in a thick piece, begins at the least direct gap of 2.63 eV.", "Some polarisation reaches 1 per μm at 2.93 eV, and at 3.05 eV all of them do, a spread of 0.12 eV. By axis, it is first reached at 2.95 eV across c and 2.99 eV along c.", "Up to 10 eV, the mean ε₂, smoothed by 0.1 eV, has peaks of 0.45 at 3.2 eV, 0.97 at 3.8 eV, 8.0 at 5.6 eV and 9.6 at 8.5 eV.", "The mean index rises by 0.0839 from 656 to 486 nm, for an Abbe number of 18.0, which doesn't count, since the crystal absorbs at or near those wavelengths.", "Sunlight (AM1.5G) offers 4.7 mA/cm² above the band gap of 2.63 eV, of which a film 500 nm thick on a mirror, with no reflection at its front, absorbs 2.2. With only the radiative loss of a perfect absorber with that gap, a film's efficiency would be 4.8%. That is as uncertain as the absorption near the edge.", "The shift exceeds the gap that it corrects, so the strength of the absorption near the edge is uncertain. Where that absorption is strong, the index is uncertain too, even at long wavelengths. In a magnet one shift for all transitions is crude, and those within an ion's own shell, which colour many such crystals, are missing. Its magnetic order, with its orbitals, has less symmetry than the given structure, and so adds to any difference between polarisations. Domains, or warmth, would average that part out. r²SCAN misplaces the f levels of La and Ce, so the transitions from or to them are unreliable.", "The order of its spins splits polarisations that the given structure makes alike, so the spread of the onsets is unsure, and the birefringence may owe something to that order.", "The remaining notes are on the crystal's structure and ground state.", "The magnetic order is undecided, since the lowest states are too close to rank with confidence.", "The gap depends on the order: in r²SCAN and on the same k-points, another state, with opposed spins and no net moment, has a gap that is 0.11 eV wider.", "A distortion to a lower symmetry shifts atoms by up to 0.01 Å, which is averaged out in the structure that is given."]}, "run_times": {"this_property": ["HSE06 single point with band energies (32 atoms, 18 k-points, bands at 6 k-points, spin-polarised): 2.7 h on 32 vCPUs (Intel Xeon).", "r²SCAN single point with independent-particle optics, with its SCF unconverged, 3 runs (32 atoms, 72 k-points, spin-polarised): from 27 min (1 k-point for the optics, 134 empty bands) to 80 min (210 empty bands) on 16 vCPUs (Intel Xeon), summing to 2.3 h.", "r²SCAN single point with independent-particle optics (32 atoms, 72 k-points, 210 empty bands, k·p interpolation between the k-points, spin-polarised): 2.3 h on 32 vCPUs (Intel Xeon).", "r²SCAN single point with independent-particle optics (32 atoms, 72 k-points, 1 k-point for the optics, 134 empty bands, spin-polarised): 4.7 min on 16 vCPUs (AMD EPYC).", "Together these used 198 vCPU-hours."]}}